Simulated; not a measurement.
{"material": "ZrO2 with Ca on 6.25% of the cation sites and compensating vacancies on 3.12% of the O sites, as a (111) film at 0% biaxial strain", "wanted": "its permittivity, stiffness and piezoelectric constants", "series": ["ZrO2 with n Ca on cation sites and n anion vacancies, in a cell of 32 formula units, as a (111) film at 0% strain: the number n changes", "Fluorite oxides with 2 Ca on cation sites and 2 anion vacancies, in a cell of 32 formula units, as a (111) film at 0% strain: the host changes", "ZrO2 with 2 X on cation sites and 2 anion vacancies, in a cell of 32 formula units, as a (111) film at 0% strain: the element X changes", "ZrO2 with 2 Ca on cation sites and 2 anion vacancies, in a cell of 32 formula units, as a (111) film: the strain changes"], "method": "Plane-wave PAW DFT in our DFT code, at 0 K, in a neutral periodic cell of 32 formula units, Zr30Ca2O62, with a smooth cutoff centred at 570 eV (510 in HSE06). Structures were searched with the learned potential PET-MAD, and relaxed on the forces of r²SCAN+rVV10. The cations are in one fixed quasi-random arrangement. Vacancies and guest anions are on the lowest sites that a search of each stress-free phase found. The search for the tetragonal phase leans against forms in which Hf and Zr lose their eighth bond, so such a form can lie lower. The film is a bulk cell with no surfaces, whose plane is held at this strain from the same composition's stress-free polar phase (positive is tensile). It can stretch and shear out of that plane. The other phases are clamped to that plane, each in the lowest of the orientations that fit it best. One that wasn't found may last in an orientation that fits less well. Values in r²SCAN, PBEsol and LDA are each relaxed again in that functional, on its own lattice. Gaps are between the last filled and the first empty level on four k-points that include Γ, after a search for lower electronic states, and HSE06's are on the r²SCAN+rVV10 structures. Optical permittivities and Born charges are by perturbation theory, on k-points that our DFT code refines. The ions' harmonic response, the stiffness and the Berry phases are by finite differences on the k-point (¼, ¼, ¼).", "definitions": "Permittivities are relative and at fixed strain, stiffnesses are at fixed field, and piezoelectric constants are the proper ones. All are those of one domain, with no part from moving walls, hopping defects or a change of phase. Axes 1, 2 and 3 are x, y and z, which lie along or near each cell's a, b and c. In the polar phase a is the long axis, and c points along the polarisation as counted from the fluorite structure. The tetragonal phase has a cell like the fluorite's, and its fourfold axis is that of its largest shift, which is usually a. d33f is along the normal of the film, with the plane across it clamped. A mean is a third of the trace. Stiffnesses are the slopes of the stress in the strained state, and C13 is that of σ3. The effective polar frequency is that at which one vibration with all the Born charges' strength would give the ions' part of the permittivity. The shifts are means along axis 3, for a field or a strain along it, and linearity is tested only there. Coordinations are Hoppe's effective ones.", "known_errors": ["Mean errors of r²SCAN+rVV10 against measurements at room temperature, with marks that were set beforehand: monoclinic and polar fluorites' static permittivity, 17% on 4 values (mark 25%); bulk yttria-stabilised zirconia's static permittivity, 21% on 4 values (mark 20%) and 44% on 1 change with doping, which misses; doped tetragonal and cubic films' static permittivity, 41% on 6 values (mark 25%), which misses; yttria-stabilised zirconia's optical permittivity, 9% on 1 value (mark 10%).", "For HfO2 and its alloys alone, the sizes were off by these amounts: static permittivity −31 to +145% (8 values).", "For ZrO2 and its alloys alone, the sizes were off by these amounts: static permittivity −11 to +27% (6 values); optical permittivity +9% (1 value).", "Laboratories differ by up to about half on these permittivities. Stiffnesses, piezoelectric constants, strained films and uncompensated vacancies weren't checked against measurements.", "Against denser k-meshes, in one or two doped cells, the semilocal permittivities, stiffnesses and e33 moved by 0.2% at most, and the shears' e by under 2%, but the one k-point splits tetragonal HfO2's two equal principal values by up to 6%.", "In 16 polar cells VASP, along our DFT code's patterns of shifts, differed on average by 2.9% in the ions' part of ε33, 3.7% in e33 and 0.6% in C33.", "In 3 doped hafnias, the standard deviation between two or three quasi-random arrangements was 0 to 2% in the monoclinic phase's mean static permittivity, 1 to 5% in the polar one's, 18 to 39% in the tetragonal one's and 7 to 43% in e33.", "In 5 doped zirconias, the standard deviation between two or three quasi-random arrangements was 0 to 1% in the monoclinic phase's mean static permittivity, 1 to 10% in the polar one's, 2 to 7% in the tetragonal one's and 3 to 32% in e33."], "doubts": ["Some of these results are doubtful; see the notes after them."], "phases": {"polar orthorhombic (Pca2₁)": {"mean_static_permittivity": {"r²SCAN+rVV10": 31.5, "r²SCAN": 32.5, "PBEsol": 32.4}, "static_permittivity_normal_to_the_film": {"r²SCAN+rVV10": 33.7, "r²SCAN": 33.9, "PBEsol": 34.3}, "static_permittivity_11_22_33": {"r²SCAN+rVV10": [23.1, 30.1, 41.5], "r²SCAN": [23.7, 31.5, 42.2], "PBEsol": [24.7, 32.0, 40.6]}, "mean_optical_permittivity": {"r²SCAN+rVV10": 4.93, "r²SCAN": 4.9, "PBEsol": 5.37}, "e33_C_per_m2": {"r²SCAN+rVV10": 0.36, "r²SCAN": 0.27, "PBEsol": 0.28}, "e31_C_per_m2": {"r²SCAN+rVV10": 1.08, "r²SCAN": 0.66, "PBEsol": 0.84}, "e32_C_per_m2": {"r²SCAN+rVV10": -0.93, "r²SCAN": -1.14, "PBEsol": -0.83}, "e15_C_per_m2": {"r²SCAN+rVV10": 0.2, "r²SCAN": 0.14, "PBEsol": 0.17}, "e24_C_per_m2": {"r²SCAN+rVV10": 0.86, "r²SCAN": 0.86, "PBEsol": 0.88}, "d33f_pm_per_V": {"r²SCAN+rVV10": 3.41, "r²SCAN": 1.7, "PBEsol": 2.48}, "C11_C22_C33_GPa": {"r²SCAN+rVV10": [324, 408, 402], "r²SCAN": [312, 399, 394], "PBEsol": [318, 392, 385]}, "C23_C13_C12_GPa": {"r²SCAN+rVV10": [134, 107, 130], "r²SCAN": [129, 101, 124], "PBEsol": [130, 105, 126]}, "C44_C55_C66_GPa": {"r²SCAN+rVV10": [69, 59, 82], "r²SCAN": [69, 56, 80], "PBEsol": [66, 57, 78]}, "gap_eV": {"r²SCAN+rVV10": 4.21, "r²SCAN": 4.21, "PBEsol": 3.71, "HSE06": 5.33}, "lattice_constants_A": {"r²SCAN+rVV10": [5.216, 5.096, 5.147], "r²SCAN": [5.235, 5.106, 5.159], "PBEsol": [5.202, 5.085, 5.135]}, "no_value": {"LDA": "Its stress-free polar phase wasn't found, so the film has no plane."}, "what_explains_them_in_r²SCAN+rVV10": {"angles_deg": [89.8, 89.9, 90.0], "volume_per_cation_site_A3": 34.21, "density_g_per_cm3": 5.778, "by_element": {"Ca": {"coordination": 6.9, "bond_A": 2.376, "bader_charge_e": 1.6, "mean_born_charge_e": 2.52, "shift_against_O_pm_per_MV_per_cm": 1.74, "shift_against_O_pm_per_percent_of_strain": -0.52}, "Zr": {"coordination": 6.6, "bond_A": 2.145, "bader_charge_e": 2.69, "mean_born_charge_e": 5.35, "shift_against_O_pm_per_MV_per_cm": 1.69, "shift_against_O_pm_per_percent_of_strain": 0.03}, "O": {"coordination": 3.4, "bond_A": 2.152, "bader_charge_e": -1.35, "mean_born_charge_e": -2.67}}, "mean_stress_in_the_plane_GPa": 0.9, "anions'_mean_polar_shift_A": 0.177, "vacancies'_and_guest_anions'_sites": [{"what": "anion vacancy", "bonded_sites": ["Zr", "Zr", "Zr"], "nearest_dopant_A": 4.4, "nearest_vacancy_A": 5.8}, {"what": "anion vacancy", "bonded_sites": ["Ca", "Zr", "Zr"], "nearest_dopant_A": 2.0, "nearest_vacancy_A": 5.8}], "effective_polar_frequency_per_cm": 259, "ions'_part_of_the_permittivity_33": {"linear": 36.5, "between fields of ±1 MV/cm": 38.1}, "with_the_ions_clamped": {"e33_C_per_m2": 0.43, "C33_GPa": 437}, "ions'_part_of_e33_C_per_m2": {"linear": -0.07, "between strains of ±0.5%": -0.07}}}, "tetragonal (P4₂/nmc)": {"orientation": "It has its fourfold axis at about 55° to the film's normal.", "mean_static_permittivity": {"r²SCAN+rVV10": 43.3, "r²SCAN": 44.8, "PBEsol": 44.8}, "static_permittivity_normal_to_the_film": {"r²SCAN+rVV10": 37.4, "r²SCAN": 38.7, "PBEsol": 39.7}, "static_permittivity's_principal_values": {"r²SCAN+rVV10": [23.0, 42.1, 64.7], "r²SCAN": [23.3, 40.2, 70.9], "PBEsol": [24.9, 42.4, 67.1]}, "mean_optical_permittivity": {"r²SCAN+rVV10": 4.97, "r²SCAN": 4.92, "PBEsol": 5.41}, "gap_eV": {"r²SCAN+rVV10": 4.43, "r²SCAN": 4.47, "PBEsol": 3.9, "HSE06": 5.56}, "lattice_constants_A": {"r²SCAN+rVV10": [5.123, 5.115, 5.162], "r²SCAN": [5.138, 5.14, 5.185], "PBEsol": [5.109, 5.107, 5.14]}, "share_of_Hf_and_Zr_with_eight_bonds_of_those_that_vacancies_allow": {"r²SCAN+rVV10": 0.93, "r²SCAN": 0.62, "PBEsol": 0.8}, "no_value": {"LDA": "Its stress-free polar phase wasn't found, so the film has no plane."}, "what_explains_them_in_r²SCAN+rVV10": {"angles_deg": [89.4, 90.8, 90.8], "volume_per_cation_site_A3": 33.81, "density_g_per_cm3": 5.845, "by_element": {"Ca": {"coordination": 7.2, "bond_A": 2.373, "bader_charge_e": 1.6, "mean_born_charge_e": 2.52, "shift_against_O_pm_per_MV_per_cm": 0.69}, "Zr": {"coordination": 6.7, "bond_A": 2.153, "bader_charge_e": 2.69, "mean_born_charge_e": 5.39, "shift_against_O_pm_per_MV_per_cm": 0.72}, "O": {"coordination": 3.4, "bond_A": 2.16, "bader_charge_e": -1.35, "mean_born_charge_e": -2.69}}, "mean_stress_in_the_plane_GPa": 0.8, "anions'_mean_tetragonal_shift_along_a_b_c_A": [0.0, 0.04, 0.21], "vacancies'_and_guest_anions'_sites": [{"what": "anion vacancy", "bonded_sites": ["Ca", "Zr", "Zr", "Zr"], "nearest_dopant_A": 2.1, "nearest_vacancy_A": 5.8}, {"what": "anion vacancy", "bonded_sites": ["Zr", "Zr", "Zr", "Zr"], "nearest_dopant_A": 4.3, "nearest_vacancy_A": 5.8}], "effective_polar_frequency_per_cm": 217, "ions'_part_of_the_permittivity_33": {"linear": 18.4, "between fields of ±1 MV/cm": 18.4}}}, "monoclinic (P2₁/c)": {"not_found": "It relaxed to a structure nearer to the tetragonal phase. It ended 0.28 Å rms from the pure tetragonal phase, with 2 atoms over 0.7 Å from its sites, and 13% of the way to the antipolar phase."}}, "r²SCAN+rVV10_structure_of_the_polar_phase": {"cell_A": [[10.433, 0.01, 0.026], [-0.009, 10.192, 0.026], [-0.009, 0.01, 10.294]], "fractional_positions": {"Ca": "0.9917 0.9783 0.9824; 0.7593 0.5010 0.7557", "Zr": "0.9803 0.9946 0.5004; 0.9915 0.7484 0.7367; 0.0150 0.7541 0.2470; 0.9931 0.4788 0.0014; 0.9838 0.4904 0.5053; 0.0110 0.2553 0.7494; 0.0047 0.2659 0.2625; 0.7569 0.9942 0.7498; 0.7686 0.9925 0.2485; 0.7323 0.7582 0.0100; 0.7328 0.7617 0.5113; 0.7574 0.5046 0.2452; 0.7421 0.2522 0.0036; 0.7317 0.2569 0.4995; 0.4826 0.0002 0.0047; 0.4816 0.9915 0.5083; 0.4992 0.7601 0.7618; 0.5127 0.7578 0.2615; 0.5128 0.4959 0.0092; 0.5037 0.5027 0.4958; 0.5191 0.2662 0.7517; 0.5103 0.2524 0.2525; 0.2457 0.9893 0.7508; 0.2602 0.9881 0.2545; 0.2505 0.7539 0.0035; 0.2327 0.7555 0.5035; 0.2650 0.4918 0.7230; 0.2643 0.4935 0.2432; 0.2688 0.2626 0.9756; 0.2386 0.2515 0.4921", "O": "0.8436 0.8398 0.8631; 0.8774 0.8664 0.6220; 0.8596 0.8565 0.3751; 0.8797 0.8420 0.1280; 0.9528 0.5911 0.8426; 0.8559 0.6220 0.5895; 0.9225 0.5961 0.3278; 0.8313 0.5900 0.0710; 0.8837 0.3377 0.8865; 0.8880 0.3561 0.6217; 0.8609 0.3629 0.3787; 0.8860 0.3613 0.1341; 0.9225 0.0852 0.7988; 0.8104 0.0906 0.5674; 0.9284 0.0956 0.3293; 0.8373 0.1010 0.0882; 0.6028 0.8926 0.8790; 0.6233 0.8879 0.6314; 0.6109 0.8856 0.3821; 0.6331 0.8898 0.1290; 0.6091 0.6383 0.8851; 0.5856 0.6447 0.6190; 0.6618 0.6314 0.3771; 0.6051 0.6333 0.1343; 0.6194 0.3794 0.8835; 0.6325 0.3864 0.6174; 0.6095 0.3832 0.3688; 0.6416 0.3843 0.1255; 0.6710 0.1482 0.8373; 0.5668 0.1488 0.5883; 0.6744 0.1485 0.3304; 0.5744 0.1505 0.0870; 0.3563 0.8893 0.8833; 0.3745 0.8592 0.6312; 0.3613 0.8553 0.3798; 0.3910 0.8568 0.1274; 0.3345 0.6502 0.8291; 0.3425 0.5999 0.5684; 0.4226 0.5928 0.3266; 0.3473 0.5985 0.0833; 0.3813 0.3928 0.8645; 0.3844 0.3606 0.6187; 0.3583 0.3573 0.3652; 0.3946 0.3580 0.1164; 0.4063 0.1336 0.8545; 0.3163 0.0948 0.5908; 0.4210 0.0953 0.3415; 0.3113 0.0992 0.0909; 0.1194 0.8342 0.8630; 0.1238 0.8878 0.6208; 0.1099 0.8858 0.3747; 0.1430 0.8808 0.1265; 0.1070 0.6285 0.6184; 0.1743 0.6460 0.3436; 0.1003 0.6265 0.0925; 0.1341 0.3934 0.8639; 0.1360 0.3792 0.6134; 0.1108 0.3939 0.3689; 0.1361 0.3446 0.1144; 0.1551 0.1337 0.8595; 0.0725 0.1493 0.5789; 0.1702 0.1498 0.3256"}}, "notes_on_the_results": {"doubts": ["In every method the polar cell lies 42% of the way from the pure phase to the tetragonal phase, so its piezoelectric constants can be far from an undistorted one's.", "In r²SCAN the tetragonal cell has distorted with the cell's own period, and only 62% of the Hf and Zr that could have eight bonds keep them. That can halve its permittivity. The other methods are in a less distorted form."]}, "run_times": ["one phase's search with PET-MAD, and its r²SCAN+rVV10 relaxations in our DFT code, 3 runs (94 atoms): 1,178 to 1,418 s each on 4 vCPUs (AMD EPYC).", "one phase's search with PET-MAD, and its r²SCAN+rVV10 relaxations in our DFT code, 3 runs (94 atoms): 2,084 to 2,587 s each on 8 vCPUs (AMD EPYC).", "one phase's r²SCAN+rVV10 relaxations in our DFT code as a clamped film, with starts and steps from PET-MAD, 3 runs (94 atoms): 139 to 1,591 s each on 8 vCPUs (AMD EPYC, Intel Xeon).", "r²SCAN+rVV10 relaxations and responses to fields and strains, for 2 phases, in our DFT code (94 atoms): 2,075 s on 16 vCPUs (Intel Xeon 6975P-C).", "the phases relaxed again in r²SCAN, in our DFT code, with steps from PET-MAD (94 atoms): 232 s on 8 vCPUs (Intel Xeon).", "r²SCAN relaxations and responses to fields and strains, for 2 phases, in our DFT code (94 atoms): 1,274 s on 16 vCPUs (Intel Xeon 6975P-C).", "the phases relaxed again in PBEsol, in our DFT code, with steps from PET-MAD (94 atoms): 164 s on 8 vCPUs (Intel Xeon).", "PBEsol relaxations and responses to fields and strains, for 2 phases, in our DFT code (94 atoms): 709 s on 16 vCPUs (AMD EPYC).", "the phases relaxed again in LDA, in our DFT code, with steps from PET-MAD (94 atoms): 169 s on 8 vCPUs (Intel Xeon).", "HSE06 single points in our DFT code, with a search for lower electronic states (94 atoms): 18 s on one H100."]}